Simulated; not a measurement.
{"formula": "Ca4Ta2O9", "space_group": "P2_1/c", "property": "doping limits", "method": {"name": "r²SCAN supercells of the charged native defects, at one k-point, corrected for their size, and set against HSE06's band edges", "program": "VASP 6.6.1, with our DFT code for the band edges and the permittivity, and pydefect 0.10.1 for the correction", "known_error": "Where two crystals' limits differed by 0.75 eV or more, the one with the lower value had reached the higher measured carrier density in 26 of 26 p-type pairs, mostly against three oxides, and 36 of 47 n-type ones, and in wide gaps the limits can be too hopeful by 0.7 eV or more."}, "notes": ["The limits are from vacancies of Ca, Ta and O; interstitial Ca, Ta and O; the antisites O on Ca, O on Ta, Ca on O, Ta on O, Ta on Ca and Ca on Ta. Of the sites of Ca and O, only three each were calculated. Net charges are in brackets, with any spin. With its electrons paired, each is taken at its usual charges, or, if it has none, at growing charges of both signs, up to one that is too great for it, and beyond 4 only as far as its ions' full charges lead. Unpaired electrons are tried where one of those states has a level for them. A listed state needn't be the defect's stable one anywhere in the gap, and at a high charge may include carriers that the host traps beside it. The supercell has 120 atoms, and its images lie 11.0 Å apart. There, at one mean-value k-point, away from Γ, VASP relaxed 139 defect structures with PBEsol, and then, with r²SCAN, each defect's best at each charge that it held. A relaxation stops, often at its first step in the second functional, once it is predicted to gain under 4 meV more in the first or 8 meV in the second, and that gain is counted. One that runs out of steps may have up to 50 meV left. The size correction (after Kumagai and Oba) uses a static permittivity of 19 to 36 by axis.", "A limit is the Fermi level at which the first of these native defects costs nothing, and says nothing of whether a dopant dissolves or is shallow.", "The remaining notes are on the crystal's structure and ground state.", "In a wide-gap oxide of Ti, V, Nb, Ta, Mo or W, the gap in r²SCAN is typically 0 to 15% below the measured edge of absorption, by our tests."], "values": {"host_band_gap_eV": 5.58, "p_type_limit_above_valence_band_eV": 2.08, "n_type_limit_below_conduction_band_eV": 0.44, "growth_for_these_limits": "the best for each doping"}, "structure": {"cell": {"a": 9.807, "b": 5.519, "c": 17.046, "beta": 124.04}, "sites": [["Ca", "2a", 0, 0, 0], ["Ca", "2d", 0.5, 0, 0.5], ["Ca", "4e", 0.0463, 0.0196, 0.395], ["Ca", "4e", 0.2855, 0.5033, 0.7709], ["Ca", "4e", 0.3773, 0.0183, 0.0715], ["Ta", "4e", 0.174, 0.5079, 0.3358], ["Ta", "4e", 0.3322, 0.5105, 0.1641], ["O", "4e", 0.0458, 0.699, 0.7498], ["O", "4e", 0.1226, 0.6154, 0.4238], ["O", "4e", 0.172, 0.1702, 0.5533], ["O", "4e", 0.1979, 0.7039, 0.6293], ["O", "4e", 0.2236, 0.0923, 0.735], ["O", "4e", 0.2638, 0.2103, 0.4038], ["O", "4e", 0.378, 0.6783, 0.3987], ["O", "4e", 0.4434, 0.6183, 0.1069], ["O", "4e", 0.48, 0.2089, 0.2176]], "relaxed_in": "r²SCAN", "starting_structure": "a calculated one from the Materials Project"}, "ground_state": {"method": "r²SCAN", "program": "our DFT code", "energy_above_hull_meV_per_atom": 0, "magnetic_order": "none"}, "notes_on_the_results": {"notes": ["Aligned by the mean electrostatic potential, HSE06's valence-band top lies 0.74 eV below r²SCAN's, and its conduction-band bottom 0.34 eV above r²SCAN's, whose gap is 4.50 eV with the supercell's settings. These values leave out spin–orbit coupling, which narrows the ground state's gap by 0.05 eV. HSE06 can make a gap this wide too narrow, and both limits too hopeful. In our tests the limits were up to 0.7 eV too hopeful in main-group oxides and nitrides, and the gaps fell shortest in salts, while those of titanates and a tantalate were about right. The chemical potentials are bounded by the crystal's competing phases, calculated in our DFT code with r²SCAN at 0 K, and by O₂ at 1000 K and 1 bar, with free energies from CODATA and the NIST-JANAF tables. Any lower form of its own formula is ignored.", "p-type limit: 2.08 eV, counted from the valence-band top into the gap. With the Fermi level there, Ta on Ca (3+) costs nothing. This is in the growth that favours p-type doping most, with chemical potentials, counted from the elements at 0 K, of −5.34 eV for Ca, −9.44 eV for Ta and −1.10 eV for O, in equilibrium with O₂ gas at 1000 K and 1 bar and solid CaO from the Materials Project.", "In that growth, with the Fermi level at the valence-band top, the formation energies, in the order in which the donors would pin it, are −6.23 eV for Ta on Ca (3+), −2.49 eV for the O vacancy (2+), −4.67 eV for interstitial Ta (5+), −6.09 eV for Ta on O (7+), −1.53 eV for Ta on Ca (2+, spin 1/2), −2.40 eV for Ca on O (4+), −2.81 eV for Ta on O (6+, spin 1/2), −1.04 eV for interstitial Ta (4+, spin 1/2), −0.09 eV for interstitial Ca (2+), 0.51 eV for Ta on O (5+), 0.91 eV for O on Ca (4+, spin 1), 1.40 eV for Ca on O (3+, spin 1/2), 1.90 eV for O on Ca (3+, spin 1/2), 3.92 eV for Ta on O (4+, spin 1/2), 1.28 eV for the O vacancy (+, spin 1/2), 4.38 eV for O on Ca (2+), 7.46 eV for Ta on O (3+), 5.28 eV for O on Ta (2+, spin 1/2), 5.47 eV for Ca on O (2+), 3.46 eV for O on Ca (+, spin 1/2), 11.66 eV for Ta on O (2+, spin 1/2), 6.40 eV for O on Ta (+) and 16.03 eV for Ta on O (+, spin 1). Where a defect costs more at a greater charge, by these energies it never takes that charge with the Fermi level in the gap. Ta on Ca (3+) has 6 O at 1.99 to 2.02 Å, where Ca had 6 O at 2.28 Å.", "n-type limit: 0.44 eV, counted from the conduction-band bottom into the gap. With the Fermi level there, the Ca vacancy (2−) costs nothing. This is in the growth that favours n-type doping most, with chemical potentials, counted from the elements at 0 K, of −1.56 eV for Ca, 0.00 eV for Ta and −4.88 eV for O, in equilibrium with elemental Ta and solid CaO from the Materials Project.", "In that growth, with the Fermi level at the conduction-band bottom, the formation energies, in the order in which the acceptors would pin it, are −0.87 eV for the Ca vacancy (2−), −0.77 eV for Ca on Ta (3−), 0.26 eV for the Ta vacancy (5−), 0.38 eV for O on Ca (4−), 2.07 eV for O on Ta (7−), 0.69 eV for interstitial O (2−), 3.88 eV for O on Ta (6−, spin 1/2), 3.08 eV for the Ta vacancy (4−, spin 1/2), 2.71 eV for O on Ca (3−, spin 1/2), 5.26 eV for O on Ta (5−), 2.63 eV for Ca on Ta (2−, spin 1/2), 8.01 eV for O on Ta (4−, spin 1/2), 5.01 eV for O on Ca (2−), 9.27 eV for Ta on O (3−), 3.42 eV for the Ca vacancy (−, spin 1/2), 3.45 eV for interstitial O (−, spin 1/2), 10.75 eV for O on Ta (3−), 8.47 eV for Ca on O (2−), 9.07 eV for Ta on O (2−, spin 1/2), 13.19 eV for O on Ta (2−, spin 1/2), 7.51 eV for Ta on O (−), 7.87 eV for Ca on O (−, spin 1/2), 9.15 eV for O on Ca (−, spin 1/2) and 16.75 eV for O on Ta (−). Where a defect costs more at a greater charge, by these energies it never takes that charge with the Fermi level in the gap. For a lower form of O on Ta (5−) and a lower form of O on Ta (7−) there is only a rough estimate from PBEsol, by which each would pin the Fermi level later. Around the Ca vacancy (2−), its 6 nearest O (at first 2.28 to 2.74 Å away) move about 0.2 Å outwards.", "O on Ta (3+) is left out, since it doesn't hold that charge here, and takes electrons from the valence band or from distant atoms. Ca on O (4−) and Ca on O (3−) are left out, since each doesn't hold that charge here, and gives electrons to the conduction band or to distant atoms. Whether a defect holds a charge was tested only in PBEsol or r²SCAN, so a state that is left out might be held with the Fermi level between r²SCAN's band edge and HSE06's. A hole or an electron in a wide orbital that is made of a band's own states is taken to move with that band's edge from r²SCAN to HSE06. The formation energies above include that change, which is 1.48 eV for O on Ca (2+), 0.67 eV for Ca on O (2−), 1.35 eV for Ta on O (3−) and 1.01 eV for Ta on O (2−, spin 1/2)."]}, "run_times": {"this_property": ["Our DFT code, r²SCAN single point (60 atoms, 16 k-points): 13 s on 16 vCPUs (AMD EPYC).", "Our DFT code, HSE06 single point with band energies (60 atoms, 8 k-points, bands at 3 k-points): 5.3 min on 32 vCPUs (AMD EPYC).", "Our DFT code, r²SCAN single point with band energies (60 atoms, 30 k-points, bands at 4 k-points): 22 s on 16 vCPUs (AMD EPYC).", "Our DFT code, r²SCAN DFPT Γ-point phonons, permittivity and Born charges with their ground state (60 atoms, 16 k-points, further k-points of its own for the field's response): 6.3 min on 16 vCPUs (AMD EPYC).", "pydefect, finite-size charge corrections, 190 runs: 2 to 3 s each on 4 vCPUs, summing to 7.5 min.", "Its runs, timed or not, include those on the perfect crystal, and any on an element, but not those behind its hull of competing phases."]}}